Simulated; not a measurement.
{"material": "Bi on InP(001)", "family": "semiconductors under one contact", "design": {"semiconductor": "InP", "face": "(001)", "contact": "Bi"}, "name": "Bi on InP(001)", "semiconductor": "InP", "semiconductor_face": "(001)", "contact": "Bi", "contact_structure": "arsenic type", "contact_space_group": "R-3m", "spin": "none, so any magnetic order is left out", "terminating_element": null, "segregated_element": null, "method": "Periodic cells of alternating semiconductor and contact, each with two interfaces and its own orientation of the contact, which takes the strain. The learned potential PET-MAD chose each cell's endings and arrangement. Our DFT code then relaxed all but the semiconductor's middle in r²SCAN (PAW, 480 eV). A barrier joins r²SCAN's Fermi level to the bulk's HSE06 band edges through the electrostatic potential in that middle, with spin–orbit coupling in the valence edge. It and the interface energy are means of the cell's two interfaces. The interface energy is against the bulk semiconductor and the strained contact, whose strain energy is the learned potential's, at the chemical potentials given, which are in the middle of any range that is left free, and against the pure element for any added atoms. That with no reservoir has each cell at the potentials that favour it least, of those that the two crystals allow. A relaxation has settled once its forces are under 0.12 eV/Å and the next step promises under 0.03 eV, or once they are under 0.35 eV/Å and two steps have gained under 0.03 eV.", "check_against_measurements": {"summary": "The calculated electron barriers were compared with 84 published values, for cleanly laid metals and a few silicides on 16 semiconductors, and their difference between two semiconductors under one contact was 0.42 eV off (root mean square), or 0.38 eV without two partly finished cases. Diamond, SiC, GaN and ZnO were then set aside, as their barriers had been 0.6 to 1.2 eV off in separate checks of changing the contact, and on the other eleven it was 0.30 eV off, against 0.58 eV for predicting none, with barriers that were 0.16 eV too low on average, and nearly 0.4 eV on ZnS, ZnTe and CdTe. The difference between two contacts on one III–V crystal was worse than predicting none, and so was that between two nitrides or other such compounds on Si or Ge. On Ge, counting a later comparison, six of the seven contacts that were calculated under 0.35 eV measure 0.49 to 0.60. The ordered alloys, InAs, GaSb, AlSb, AlP, BP, BAs, BeTe, CdSe, the polar faces of CdS, compound contacts on any of these but Si and Ge, hole barriers, interface energies and the effect of changing the face are unchecked.", "properties": {"electron barrier": {"bar": "missed, with an error in a change of 0.42 eV, against a bar of 0.40 and 1.50 for predicting no change, once two partly finished cases are counted", "least_change_taken_as_resolved": "0.45 eV"}}, "failed": {"a barrier's change between two contacts on one III–V crystal": "an error in a change of 0.22 eV, against a bar of 0.40 and 0.17 for predicting no change", "a barrier's change between two nitrides or other such compounds on Si or Ge": "an error in a change of 0.36 eV, against a bar of 0.40 and 0.26 for predicting no change"}}, "notes": ["every interface is clean and at 0 K; the search lets the outer 3 to 4 Å of each crystal mix, which for a reactive metal can take up most or all of the contact, as that may be only 11 Å thick", "the search is short and can miss the lowest arrangement, and the barriers have no image lowering or band bending", "the k-mesh is shifted to leave out the zone's centre, so states at a band's very edge aren't sampled; a negative barrier means that the Fermi level lies in the band, and its size is rough", "VASP supplied the band edges' small steps from the k-mesh to the true extrema, and the spin–orbit shift"], "electron_barrier_eV": 0.44, "hole_barrier_eV": 0.9, "hse06_band_gap_eV": 1.34, "interface_energy_J_per_m2": 0.57, "interface_energy_with_no_reservoir_J_per_m2": 0.74, "values_are": "means over the cells", "cells_without_a_result": 0, "barrier_standard_error_eV": 0.1, "barrier_standard_error_is": "from the 0.14 eV by which such a contact's cells usually scatter", "chemical_potentials_against_the_elements_eV": {"In": -0.38, "P": -0.38, "Bi": 0.0}, "cells": [{"contact_face": "(11-20)", "contact_strains_percent": [6.4, 0.9], "area_angstrom2": 104.6, "formula": "Bi36In60P54", "electron_barrier_eV": 0.44, "hole_barrier_eV": 0.9, "interface_energy_J_per_m2": 0.52, "rough_electron_barriers_at_the_semiconductors_upper_and_lower_faces_from_the_field_in_its_middle_eV": [0.35, 0.52], "k_mesh": [4, 2, 1], "largest_force_eV_per_angstrom": 0.097, "relaxation_settled": true, "thickest_mixed_layer_angstrom": 0.0, "contact_atoms": 36, "contact_atoms_over_3.6_angstrom_from_the_semiconductors": 24, "structure_from_the_learned_potential": {"lattice_angstrom": [[8.349, 0.0, 0.0], [0.0, 12.523, 0.0], [-3.543, 4.153, 42.413]], "species": ["Bi", "Bi", "Bi", "Bi", "Bi", "Bi", "Bi", "Bi", "Bi", "Bi", "Bi", "Bi", "In", "In", "In", "In", "In", "In", "P", "P", "P", "P", "P", "P", "In", "In", "In", "In", "In", "In", "P", "P", "P", "P", "P", "P", "In", "In", "In", "In", "In", "In", "P", "P", "P", "P", "P", "P", "In", "In", "In", "In", "In", "In", "P", "P", "P", "P", "P", "P", "In", "In", "In", "In", "In", "In", "P", "P", "P", "P", "P", "P", "In", "In", "In", "In", "In", "In", "P", "P", "P", "P", "P", "P", "In", "In", "In", "In", "In", "In", "P", "P", "P", "P", "P", "P", "In", "In", "In", "In", "In", "In", "P", "P", "P", "P", "P", "P", "In", "In", "In", "In", "In", "In", "P", "P", "P", "P", "P", "P", "In", "In", "In", "In", "In", "In", "Bi", "Bi", "Bi", "Bi", "Bi", "Bi", "Bi", "Bi", "Bi", "Bi", "Bi", "Bi", "Bi", "Bi", "Bi", "Bi", "Bi", "Bi", "Bi", "Bi", "Bi", "Bi", "Bi", "Bi"], "cartesian_positions_angstrom": [[4.641, 11.606, -18.195], [7.925, 9.458, -18.282], [2.118, 0.801, -18.034], [2.039, 7.641, -18.05], [4.917, 4.986, -17.797], [7.617, 3.373, -17.826], [0.852, 5.008, -15.78], [3.36, 3.342, -15.769], [6.348, 11.938, -15.389], [6.199, 8.9, -15.392], [2.14, 8.907, -15.147], [2.033, 11.952, -15.158], [4.837, 4.132, -13.35], [7.708, 4.207, -13.373], [8.172, 8.413, -13.282], [4.346, 12.447, -13.297], [4.335, 8.4, -13.185], [8.228, 12.467, -13.172], [8.348, 2.139, -11.898], [4.18, 6.211, -11.9], [8.3, 6.276, -11.882], [4.227, 2.058, -11.883], [4.183, 10.455, -11.69], [8.34, 10.408, -11.681], [2.067, 6.254, -10.432], [2.112, 2.091, -10.432], [6.242, 6.291, -10.349], [6.283, 2.052, -10.35], [6.258, 10.435, -10.214], [2.09, 10.433, -10.238], [2.089, 4.171, -8.925], [6.262, 4.171, -8.898], [2.09, 0.047, -8.854], [2.087, 8.295, -8.854], [6.276, 0.021, -8.804], [6.248, 8.322, -8.806], [4.169, 12.546, -7.366], [4.171, 4.174, -7.421], [4.156, 8.33, -7.354], [0.018, 12.54, -7.354], [0.004, 4.173, -7.421], [0.004, 8.325, -7.367], [4.172, 2.107, -5.904], [4.172, 6.238, -5.902], [4.17, 10.439, -5.908], [0.005, 2.107, -5.903], [0.004, 6.238, -5.905], [0.007, 10.429, -5.908], [6.262, 10.436, -4.428], [6.262, 2.087, -4.428], [6.262, 6.262, -4.428], [2.087, 10.436, -4.428], [2.087, 2.087, -4.428], [2.087, 6.262, -4.428], [6.262, 0.0, -2.952], [6.262, 4.174, -2.952], [6.262, 8.349, -2.952], [2.087, 0.0, -2.952], [2.087, 4.174, -2.952], [2.087, 8.349, -2.952], [0.0, 8.349, -1.476], [0.0, 12.524, -1.476], [0.0, 4.174, -1.476], [4.174, 8.349, -1.476], [4.174, 12.524, -1.476], [4.174, 4.174, -1.476], [0.0, 10.436, 0.0], [0.0, 2.087, 0.0], [0.0, 6.262, 0.0], [4.174, 10.436, 0.0], [4.174, 2.087, 0.0], [4.174, 6.262, 0.0], [2.087, 6.262, 1.476], [2.087, 10.436, 1.476], [2.087, 2.087, 1.476], [6.262, 6.262, 1.476], [6.262, 10.436, 1.476], [6.262, 2.087, 1.476], [2.087, 8.349, 2.952], [2.087, 0.0, 2.952], [2.087, 4.174, 2.952], [6.262, 8.349, 2.952], [6.262, 0.0, 2.952], [6.262, 4.174, 2.952], [4.174, 4.174, 4.428], [4.174, 8.349, 4.428], [4.174, 12.524, 4.428], [0.0, 4.174, 4.428], [0.0, 8.349, 4.428], [0.0, 0.0, 4.428], [4.175, 6.26, 5.916], [4.176, 10.436, 5.906], [4.174, 2.087, 5.918], [0.003, 6.259, 5.9], [-0.001, 10.436, 5.907], [-0.001, 2.087, 5.9], [6.272, 2.087, 7.38], [6.273, 6.262, 7.377], [6.259, 10.443, 7.379], [2.074, 2.089, 7.379], [2.078, 6.259, 7.381], [2.088, 10.437, 7.374], [2.064, 4.172, 8.869], [6.28, 4.173, 8.863], [6.267, 8.35, 8.852], [2.065, 8.349, 8.854], [2.084, 12.523, 8.858], [6.287, 12.528, 8.865], [4.174, 4.167, 10.298], [4.165, 8.322, 10.298], [4.182, 0.031, 10.31], [8.338, 8.393, 10.347], [8.342, 4.176, 10.381], [0.016, 12.48, 10.36], [4.196, 10.436, 11.715], [4.084, 6.225, 11.795], [4.237, 2.118, 11.824], [8.304, 6.312, 11.833], [0.038, 2.043, 11.84], [8.368, 10.43, 11.924], [6.168, 6.325, 13.264], [2.146, 2.147, 13.311], [2.198, 10.374, 13.302], [2.027, 6.341, 13.345], [6.198, 10.421, 13.311], [6.312, 1.969, 13.342], [2.971, 0.021, 15.192], [5.385, 8.329, 15.266], [6.809, 4.213, 15.188], [1.526, 4.193, 15.306], [6.003, -0.053, 15.399], [2.384, 8.376, 15.387], [3.037, 5.263, 17.88], [5.551, 3.522, 17.908], [8.131, 0.987, 17.862], [2.143, 11.613, 17.975], [5.853, 9.33, 18.189], [8.284, 7.495, 17.96], [1.408, 3.48, 19.777], [4.131, 7.545, 20.067], [6.664, 11.952, 19.978], [1.412, 9.03, 20.131], [3.916, 0.876, 19.777], [7.195, 5.257, 19.838], [5.331, 3.342, 22.209], [8.261, 7.536, 22.454], [2.773, 11.871, 22.202], [5.558, 9.115, 22.438], [8.468, 0.923, 22.291], [2.712, 4.939, 22.27]]}, "structure_relaxed_in_r2scan": {"lattice_angstrom": [[8.349, 0.0, 0.0], [0.0, 12.523, 0.0], [-3.471, 4.185, 42.39]], "species": ["Bi", "Bi", "Bi", "Bi", "Bi", "Bi", "Bi", "Bi", "Bi", "Bi", "Bi", "Bi", "In", "In", "In", "In", "In", "In", "P", "P", "P", "P", "P", "P", "In", "In", "In", "In", "In", "In", "P", "P", "P", "P", "P", "P", "In", "In", "In", "In", "In", "In", "P", "P", "P", "P", "P", "P", "In", "In", "In", "In", "In", "In", "P", "P", "P", "P", "P", "P", "In", "In", "In", "In", "In", "In", "P", "P", "P", "P", "P", "P", "In", "In", "In", "In", "In", "In", "P", "P", "P", "P", "P", "P", "In", "In", "In", "In", "In", "In", "P", "P", "P", "P", "P", "P", "In", "In", "In", "In", "In", "In", "P", "P", "P", "P", "P", "P", "In", "In", "In", "In", "In", "In", "P", "P", "P", "P", "P", "P", "In", "In", "In", "In", "In", "In", "Bi", "Bi", "Bi", "Bi", "Bi", "Bi", "Bi", "Bi", "Bi", "Bi", "Bi", "Bi", "Bi", "Bi", "Bi", "Bi", "Bi", "Bi", "Bi", "Bi", "Bi", "Bi", "Bi", "Bi"], "cartesian_positions_angstrom": [[4.605, 11.567, -18.189], [7.886, 9.478, -18.3], [2.084, 0.722, -18.012], [1.976, 7.626, -18.097], [4.947, 5.038, -17.774], [7.612, 3.383, -17.806], [0.862, 5.033, -15.774], [3.37, 3.325, -15.788], [6.367, 11.912, -15.365], [6.216, 8.879, -15.34], [2.147, 8.925, -15.209], [2.038, 11.954, -15.155], [4.838, 4.154, -13.372], [7.716, 4.202, -13.38], [8.248, 8.416, -13.311], [4.356, 12.458, -13.312], [4.3, 8.411, -13.204], [8.237, 12.468, -13.167], [8.35, 2.135, -11.896], [4.179, 6.226, -11.91], [8.308, 6.281, -11.89], [4.231, 2.069, -11.895], [4.173, 10.461, -11.706], [8.352, 10.407, -11.691], [2.067, 6.253, -10.435], [2.122, 2.091, -10.434], [6.247, 6.303, -10.366], [6.281, 2.049, -10.356], [6.258, 10.435, -10.235], [2.092, 10.435, -10.24], [2.092, 4.172, -8.924], [6.263, 4.177, -8.908], [2.09, 0.049, -8.857], [2.091, 8.296, -8.858], [6.275, 0.019, -8.809], [6.249, 8.328, -8.81], [4.169, 12.544, -7.37], [4.176, 4.176, -7.425], [4.158, 8.331, -7.358], [0.02, 12.54, -7.359], [0.003, 4.173, -7.428], [0.008, 8.327, -7.373], [4.173, 2.109, -5.902], [4.173, 6.239, -5.899], [4.17, 10.44, -5.905], [0.002, 2.109, -5.901], [0.002, 6.239, -5.904], [0.006, 10.431, -5.906], [6.262, 10.436, -4.428], [6.262, 2.087, -4.428], [6.262, 6.262, -4.428], [2.087, 10.436, -4.428], [2.087, 2.087, -4.428], [2.087, 6.262, -4.428], [6.262, 0.0, -2.952], [6.262, 4.174, -2.952], [6.262, 8.349, -2.952], [2.087, 0.0, -2.952], [2.087, 4.174, -2.952], [2.087, 8.349, -2.952], [0.0, 8.349, -1.476], [0.0, 12.524, -1.476], [0.0, 4.174, -1.476], [4.174, 8.349, -1.476], [4.174, 12.524, -1.476], [4.174, 4.174, -1.476], [0.0, 10.436, 0.0], [0.0, 2.087, 0.0], [0.0, 6.262, 0.0], [4.174, 10.436, 0.0], [4.174, 2.087, 0.0], [4.174, 6.262, 0.0], [2.087, 6.262, 1.476], [2.087, 10.436, 1.476], [2.087, 2.087, 1.476], [6.262, 6.262, 1.476], [6.262, 10.436, 1.476], [6.262, 2.087, 1.476], [2.087, 8.349, 2.952], [2.087, 0.0, 2.952], [2.087, 4.174, 2.952], [6.262, 8.349, 2.952], [6.262, 0.0, 2.952], [6.262, 4.174, 2.952], [4.174, 4.174, 4.428], [4.174, 8.349, 4.428], [4.174, 12.524, 4.428], [0.0, 4.174, 4.428], [0.0, 8.349, 4.428], [0.0, 0.0, 4.428], [4.173, 6.261, 5.916], [4.174, 10.436, 5.907], [4.169, 2.085, 5.916], [-0.001, 6.26, 5.901], [-0.006, 10.436, 5.91], [-0.004, 2.086, 5.9], [6.267, 2.079, 7.382], [6.27, 6.262, 7.384], [6.254, 10.429, 7.391], [2.071, 2.078, 7.385], [2.076, 6.251, 7.385], [2.087, 10.437, 7.379], [2.06, 4.161, 8.868], [6.27, 4.17, 8.859], [6.257, 8.34, 8.876], [2.059, 8.346, 8.85], [2.081, 12.516, 8.871], [6.278, 12.519, 8.867], [4.171, 4.152, 10.305], [4.141, 8.313, 10.321], [4.182, 0.02, 10.331], [8.344, 8.38, 10.363], [8.332, 4.158, 10.375], [0.004, 12.472, 10.371], [4.183, 10.426, 11.742], [4.027, 6.207, 11.808], [4.253, 2.107, 11.84], [8.312, 6.285, 11.833], [0.011, 2.038, 11.839], [8.351, 10.42, 11.936], [6.151, 6.322, 13.185], [2.131, 2.206, 13.258], [2.181, 10.399, 13.326], [1.988, 6.216, 13.432], [6.179, 10.351, 13.34], [6.315, 1.994, 13.408], [3.02, 0.072, 15.163], [5.352, 8.24, 15.272], [6.806, 4.289, 15.192], [1.466, 4.043, 15.424], [6.031, -0.103, 15.412], [2.351, 8.361, 15.363], [3.137, 5.388, 17.889], [5.552, 3.532, 17.913], [8.188, 1.014, 17.884], [2.171, 11.622, 17.935], [5.805, 9.397, 18.2], [8.226, 7.535, 17.983], [1.451, 3.564, 19.738], [4.093, 7.601, 20.081], [6.711, 11.934, 19.988], [1.364, 9.086, 20.148], [3.989, 0.84, 19.756], [7.221, 5.252, 19.825], [5.362, 3.367, 22.169], [8.318, 7.593, 22.506], [2.774, 11.896, 22.199], [5.625, 9.179, 22.438], [8.487, 0.96, 22.271], [2.746, 4.937, 22.267]]}}, {"contact_face": "(01-12)", "contact_strains_percent": [3.0, -4.7], "area_angstrom2": 87.1, "formula": "Bi38In45P40", "electron_barrier_eV": 0.44, "hole_barrier_eV": 0.89, "interface_energy_J_per_m2": 0.62, "k_mesh": [4, 4, 1], "largest_force_eV_per_angstrom": 0.088, "relaxation_settled": true, "thickest_mixed_layer_angstrom": 0.0, "contact_atoms": 38, "contact_atoms_over_3.6_angstrom_from_the_semiconductors": 27, "structure_from_the_learned_potential": {"lattice_angstrom": [[4.174, 8.349, 0.0], [-8.349, 4.174, 0.0], [-4.499, -1.421, 41.639]], "species": ["Bi", "Bi", "Bi", "Bi", "Bi", "Bi", "Bi", "Bi", "In", "In", "In", "In", "In", "P", "P", "P", "P", "P", "In", "In", "In", "In", "In", "P", "P", "P", "P", "P", "In", "In", "In", "In", "In", "P", "P", "P", "P", "P", "In", "In", "In", "In", "In", "P", "P", "P", "P", "P", "In", "In", "In", "In", "In", "P", "P", "P", "P", "P", "In", "In", "In", "In", "In", "P", "P", "P", "P", "P", "In", "In", "In", "In", "In", "P", "P", "P", "P", "P", "In", "In", "In", "In", "In", "P", "P", "P", "P", "P", "In", "In", "In", "In", "In", "Bi", "Bi", "Bi", "Bi", "Bi", "Bi", "Bi", "Bi", "Bi", "Bi", "Bi", "Bi", "Bi", "Bi", "Bi", "Bi", "Bi", "Bi", "Bi", "Bi", "Bi", "Bi", "Bi", "Bi", "Bi", "Bi", "Bi", "Bi", "Bi", "Bi"], "cartesian_positions_angstrom": [[-0.041, 9.565, -12.622], [-2.102, 5.301, -13.088], [-6.344, 7.27, -13.027], [-5.38, 4.398, -13.348], [-3.473, 8.43, -13.362], [0.768, 6.568, -12.923], [-1.222, 2.358, -13.092], [-4.038, 11.296, -12.534], [2.187, 6.283, -10.353], [-2.096, 10.438, -10.373], [-2.449, 2.02, -10.284], [-2.776, 6.153, -10.302], [-5.604, 6.363, -10.266], [-2.13, 4.119, -8.861], [2.118, 4.225, -8.839], [2.104, 8.328, -8.829], [-2.099, 8.291, -8.947], [-6.224, 4.22, -8.91], [-0.035, 8.314, -7.405], [-4.196, 4.149, -7.337], [-4.136, 8.386, -7.363], [0.048, 0.027, -7.398], [-0.007, 4.162, -7.414], [-4.183, 2.046, -5.903], [-4.171, 6.271, -5.908], [-4.162, 10.471, -5.903], [0.008, 2.096, -5.912], [-0.01, 6.24, -5.919], [2.087, 6.262, -4.428], [-2.087, 2.087, -4.428], [-2.087, 6.262, -4.428], [-2.087, 10.436, -4.428], [-6.262, 6.262, -4.428], [2.087, 8.349, -2.952], [-2.087, 4.174, -2.952], [-2.087, 8.349, -2.952], [-6.262, 4.174, -2.952], [2.087, 4.174, -2.952], [-4.174, 8.349, -1.476], [0.0, 0.0, -1.476], [0.0, 4.174, -1.476], [0.0, 8.349, -1.476], [-4.174, 4.174, -1.476], [-4.174, 10.436, 0.0], [0.0, 2.087, 0.0], [0.0, 6.262, 0.0], [-4.174, 2.087, 0.0], [-4.174, 6.262, 0.0], [-2.087, 6.262, 1.476], [-2.087, 10.436, 1.476], [-6.262, 6.262, 1.476], [2.087, 6.262, 1.476], [-2.087, 2.087, 1.476], [-2.087, 8.349, 2.952], [-6.262, 4.174, 2.952], [2.087, 4.174, 2.952], [2.087, 8.349, 2.952], [-2.087, 4.174, 2.952], [0.0, 4.174, 4.428], [0.0, 8.349, 4.428], [-4.174, 4.174, 4.428], [-4.174, 8.349, 4.428], [0.0, 0.0, 4.428], [0.001, 6.261, 5.913], [-4.18, 2.083, 5.907], [-4.159, 6.263, 5.903], [-4.176, 10.437, 5.906], [-0.008, 2.088, 5.903], [-6.258, 6.265, 7.353], [2.09, 6.283, 7.386], [-2.095, 2.102, 7.38], [-2.082, 6.264, 7.394], [-2.096, 10.41, 7.382], [-2.099, 4.178, 8.876], [-6.244, 8.347, 8.833], [2.075, 8.375, 8.871], [-6.251, 4.17, 8.816], [-2.095, 8.337, 8.897], [0.026, 4.203, 10.301], [0.026, 0.022, 10.29], [-4.207, 4.169, 10.337], [-4.201, 8.286, 10.365], [-0.002, 8.393, 10.373], [0.071, 2.114, 11.763], [-4.181, 10.437, 11.746], [0.002, 6.274, 11.809], [-4.236, 6.192, 11.89], [-4.216, 2.136, 11.891], [-2.18, 10.311, 13.351], [-2.094, 6.195, 13.298], [2.11, 6.455, 13.248], [-6.326, 6.187, 13.468], [-2.018, 2.206, 13.22], [-7.394, 4.102, 15.314], [-5.417, 8.428, 15.205], [-1.23, 4.202, 15.268], [2.093, 8.48, 15.264], [-2.404, 8.248, 15.379], [-4.035, 3.668, 16.099], [-1.249, 6.383, 18.467], [-5.578, 8.403, 18.259], [-3.43, 2.119, 18.655], [-7.466, 4.245, 18.493], [-2.074, 9.313, 18.887], [2.161, 7.324, 18.629], [-4.095, 5.316, 18.696], [-0.032, 3.037, 18.614], [-4.154, 5.175, 22.093], [0.006, 3.103, 21.673], [-2.101, 9.396, 21.978], [2.103, 7.261, 21.691], [-4.942, 8.179, 22.142], [-0.767, 6.107, 21.738], [-7.016, 4.039, 21.995], [-2.833, 1.902, 22.007], [-7.155, 4.093, 25.11], [-2.953, 1.977, 25.118], [-5.047, 8.259, 25.192], [-0.874, 6.162, 24.934], [0.427, 2.917, 25.256], [-3.701, 4.989, 25.182], [2.527, 7.065, 25.275], [-1.628, 9.104, 25.327]]}, "structure_relaxed_in_r2scan": {"lattice_angstrom": [[4.174, 8.349, 0.0], [-8.349, 4.174, 0.0], [-4.385, -1.404, 41.712]], "species": ["Bi", "Bi", "Bi", "Bi", "Bi", "Bi", "Bi", "Bi", "In", "In", "In", "In", "In", "P", "P", "P", "P", "P", "In", "In", "In", "In", "In", "P", "P", "P", "P", "P", "In", "In", "In", "In", "In", "P", "P", "P", "P", "P", "In", "In", "In", "In", "In", "P", "P", "P", "P", "P", "In", "In", "In", "In", "In", "P", "P", "P", "P", "P", "In", "In", "In", "In", "In", "P", "P", "P", "P", "P", "In", "In", "In", "In", "In", "P", "P", "P", "P", "P", "In", "In", "In", "In", "In", "P", "P", "P", "P", "P", "In", "In", "In", "In", "In", "Bi", "Bi", "Bi", "Bi", "Bi", "Bi", "Bi", "Bi", "Bi", "Bi", "Bi", "Bi", "Bi", "Bi", "Bi", "Bi", "Bi", "Bi", "Bi", "Bi", "Bi", "Bi", "Bi", "Bi", "Bi", "Bi", "Bi", "Bi", "Bi", "Bi"], "cartesian_positions_angstrom": [[-0.101, 9.574, -12.609], [-2.009, 5.345, -13.072], [-6.375, 7.223, -12.991], [-5.356, 4.393, -13.436], [-3.494, 8.424, -13.407], [0.834, 6.63, -12.961], [-1.232, 2.354, -13.057], [-3.998, 11.309, -12.51], [2.061, 6.283, -10.328], [-2.119, 10.417, -10.342], [-2.354, 2.032, -10.3], [-2.786, 6.135, -10.311], [-5.599, 6.367, -10.26], [-2.124, 4.117, -8.853], [2.114, 4.229, -8.828], [2.101, 8.336, -8.824], [-2.09, 8.272, -8.94], [-6.228, 4.212, -8.916], [-0.036, 8.323, -7.4], [-4.195, 4.143, -7.349], [-4.13, 8.39, -7.368], [0.057, 0.022, -7.401], [-0.011, 4.163, -7.405], [-4.183, 2.052, -5.894], [-4.173, 6.27, -5.91], [-4.163, 10.47, -5.897], [0.007, 2.092, -5.908], [-0.009, 6.246, -5.911], [2.087, 6.262, -4.428], [-2.087, 2.087, -4.428], [-2.087, 6.262, -4.428], [-2.087, 10.436, -4.428], [-6.262, 6.262, -4.428], [2.087, 8.349, -2.952], [-2.087, 4.174, -2.952], [-2.087, 8.349, -2.952], [-6.262, 4.174, -2.952], [2.087, 4.174, -2.952], [-4.174, 8.349, -1.476], [0.0, 0.0, -1.476], [0.0, 4.174, -1.476], [0.0, 8.349, -1.476], [-4.174, 4.174, -1.476], [-4.174, 10.436, 0.0], [0.0, 2.087, 0.0], [0.0, 6.262, 0.0], [-4.174, 2.087, 0.0], [-4.174, 6.262, 0.0], [-2.087, 6.262, 1.476], [-2.087, 10.436, 1.476], [-6.262, 6.262, 1.476], [2.087, 6.262, 1.476], [-2.087, 2.087, 1.476], [-2.087, 8.349, 2.952], [-6.262, 4.174, 2.952], [2.087, 4.174, 2.952], [2.087, 8.349, 2.952], [-2.087, 4.174, 2.952], [0.0, 4.174, 4.428], [0.0, 8.349, 4.428], [-4.174, 4.174, 4.428], [-4.174, 8.349, 4.428], [0.0, 0.0, 4.428], [0.0, 6.263, 5.912], [-4.186, 2.084, 5.906], [-4.163, 6.264, 5.901], [-4.18, 10.438, 5.904], [-0.011, 2.089, 5.899], [-6.262, 6.266, 7.352], [2.089, 6.283, 7.39], [-2.098, 2.104, 7.379], [-2.084, 6.266, 7.397], [-2.1, 10.41, 7.386], [-2.104, 4.179, 8.872], [-6.255, 8.347, 8.832], [2.076, 8.38, 8.868], [-6.257, 4.175, 8.814], [-2.105, 8.339, 8.9], [0.016, 4.199, 10.305], [0.024, 0.036, 10.298], [-4.211, 4.176, 10.334], [-4.216, 8.282, 10.37], [-0.002, 8.395, 10.369], [0.061, 2.122, 11.788], [-4.193, 10.445, 11.741], [-0.008, 6.274, 11.8], [-4.259, 6.192, 11.902], [-4.209, 2.145, 11.885], [-2.179, 10.254, 13.305], [-2.104, 6.223, 13.286], [2.098, 6.46, 13.245], [-6.343, 6.164, 13.504], [-2.028, 2.214, 13.252], [-7.452, 4.036, 15.294], [-5.437, 8.434, 15.199], [-1.222, 4.248, 15.26], [2.032, 8.476, 15.283], [-2.396, 8.266, 15.374], [-4.037, 3.71, 16.114], [-1.242, 6.367, 18.498], [-5.551, 8.38, 18.247], [-3.436, 2.126, 18.631], [-7.464, 4.236, 18.46], [-2.081, 9.307, 18.926], [2.174, 7.284, 18.64], [-4.087, 5.285, 18.748], [-0.042, 3.048, 18.6], [-4.109, 5.166, 22.164], [0.025, 3.092, 21.65], [-2.066, 9.376, 22.02], [2.137, 7.247, 21.708], [-4.938, 8.165, 22.164], [-0.767, 6.094, 21.692], [-7.01, 4.029, 21.988], [-2.824, 1.895, 22.014], [-7.154, 4.115, 25.05], [-2.935, 1.948, 25.086], [-5.03, 8.262, 25.193], [-0.87, 6.176, 24.911], [0.415, 2.932, 25.269], [-3.7, 4.964, 25.23], [2.506, 7.072, 25.244], [-1.619, 9.09, 25.296]]}}], "notes_on_the_results": {"notes": ["the search could add or remove atoms at the chemical potentials given, as if from a reservoir, and the interface energy includes what that gained; had the two crystals been their only source, with pure elements left over, the same cells would give 0.74 J/m², or less if those elements reacted in turn"]}, "run_times": ["structure search with the learned potential PET-MAD, 2 runs (123 to 150 atoms): 518 to 619 s each on 16 vCPUs (AMD EPYC, Intel Xeon).", "r²SCAN relaxation in our DFT code, 2 runs (123 to 150 atoms): 93 to 246 s each on 16 vCPUs (AMD EPYC, Intel Xeon).", "r²SCAN single point in our DFT code (150 atoms): 1,037 s on 16 vCPUs (AMD EPYC).", "r²SCAN single point in our DFT code (123 atoms): 199 s on 16 vCPUs (AMD EPYC)."]}